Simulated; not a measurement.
{"property": "migration barrier of a dopant or an impurity", "host": "Si", "host_structure": "diamond-cubic", "guest": "As", "defect": "interstitial As", "charge": 1, "unpaired_electrons": 0, "choice_of_charge": "A rough first look in r²SCAN tried the charges +3, +1, 0 and −1. This one was taken as the lowest of those over part of the gap. It needn't be the stable one at a given Fermi level.", "definition": "The highest point of the lowest path that was found on which the guest can travel without end in at least one direction, counted from the defect's lowest form (a form is a relaxed local minimum), at a fixed charge and spin. As for diffusion in equilibrium, the path needn't pass through that form, though a guest that starts there has to get out of it first. The guest may take a host atom's site while that atom stays beside it (within 3.3 Å for the lowest form, unless the path has a lower one, and about 4.7 Å on the way, or 0.3 Å more in the larger cell). It leaves out the energy to form the defect, and any trapping at others.", "method": "Plane-wave PAW DFT in our DFT code, on the host's r²SCAN lattice, with the supercell fixed and all atoms free. Forms were relaxed from many starts and joined by climbing-image elastic bands, in r²SCAN at 420 eV, in 64 sites with 2×2×2 k-points. The search then went on from its low forms and hops in 216 sites with one mean-value k-point. In all it took 109 relaxations and 79 bands in r²SCAN. r²SCAN's barrier is from single points on the deciding structures, at 520 eV with 2×2×2 k-points. HSE06's adds to each of those the change from r²SCAN to HSE06 in the 64-site cell, where both relaxed the forms and the bands. HSE06 had no search of its own. The barrier has no spin polarisation. Single points at 420 eV, with the searches' k-points, then tested the lowest form and the highest saddle against r²SCAN's triplet and, if that lay under 2.5 eV above, against a start with opposite spins. Warnings about magnetism can come from those. A charged cell has a uniform background, and no correction, which would nearly cancel in a barrier. There is no zero-point, thermal, spin–orbit or added dispersion term.", "known_errors": "Against measured barriers of interstitials, r²SCAN missed 13 in covalent semiconductors, mostly silicon, by 0.11 eV on average (at worst 0.75 too low); 5 of H, Li and He in TiO₂, SnO₂ and In₂O₃ by 0.42 eV on average (at worst 1.15 too low); and 10 loosely measured ones, most in nitrides, by 0.43 eV on average (at worst 1.15 too low). HSE06 did about as well. None was of a halogen or in HfO₂, ZrO₂ or Al₂O₃, and a measured barrier can include trapping or be along a harder direction. The search can miss a lower form or path. A second one, with other random starts and twice the effort, moved 3 of 97 barriers by over 0.1 eV. VASP, on the same structures, came within 0.02 eV of 18 r²SCAN barriers of closed-shell defects in hosts with a gap, on average, and 0.11 at worst.", "doubts": ["Some of these results are doubtful; see the notes after them."], "migration_barrier_eV": {"r2SCAN": 0.11, "HSE06": 0.11}, "r2SCAN_barrier_is_for_travel": "in all three dimensions", "directions": {"about": "These are r²SCAN's as relaxed, and those by extent count from form A. Directions and planes are in the conventional cell, and stand for their equivalents, which together may span more dimensions than one path does. All but the lowest had a lighter search, and so are upper bounds.", "r2SCAN_barriers_by_extent_of_travel_eV": {"in all three dimensions": 0.06}}, "path": {"about": "Structures and energies here are r²SCAN's as relaxed, before the final single points, and energies count from form A. A letter stands for all of a form's copies by symmetry, and a hop may be taken either way. Up to five of the lowest forms are listed, with those on the path. Other atoms than those named may lie well off their sites.", "forms": {"A": {"r2SCAN_energy_eV": 0.0, "is": "As between the sites. Nearest to the guest are 6 Si at 2.43 to 2.44 Å."}, "B": {"r2SCAN_energy_eV": -0.02, "is": "As between the sites, with a displaced Si atom 2.4 Å from it. Nearest to the guest are 4 Si at 2.35 to 2.49 Å."}, "C": {"r2SCAN_energy_eV": -0.01, "is": "As between the sites. Nearest to the guest are 3 Si at 2.24 to 2.43 Å and 1 Si at 2.71 Å."}, "D": {"r2SCAN_energy_eV": 0.02, "is": "As between the sites. Nearest to the guest are 3 Si at 2.23 to 2.35 Å."}, "E": {"r2SCAN_energy_eV": 0.04, "is": "As between the sites. Nearest to the guest are 4 Si at 2.28 to 2.53 Å and 2 Si at 2.79 to 2.81 Å."}}, "hops": [{"hop": 1, "between": ["C", "B"], "largest_moves": "Si by 0.9 Å and As by 0.6 Å", "r2SCAN_energies_along_it_eV": [-0.01, 0.01, 0.03, 0.02, -0.02], "is_the_highest": true}, {"hop": 2, "between": ["C", "A"], "largest_moves": "As by 0.8 Å and Si by 0.7 Å", "r2SCAN_energies_along_it_eV": [-0.01, 0.01, 0.05, 0.06, 0.0]}], "a_sequence_of_hops_that_repeats": [1, 2, 2, 1], "at_the_highest_saddle": "Nearest to the guest are 3 Si at 2.31 to 2.48 Å and 2 Si at 2.77 to 2.87 Å.", "in_HSE06": "Its value is from another path than this one, which comes close in r²SCAN."}, "r2SCAN_as_relaxed_by_sites_in_the_supercell_eV": {"64": 0.17, "216": 0.07, "64, for the larger cell's form and saddle": 0.09}, "structures": {"about": "The cells are the host's r²SCAN ones. The atoms are those within 4.5 Å of the guest, in Å from it, as r²SCAN relaxed them. The saddle needn't lie beside the lowest form.", "space_group": "Fd-3m (227)", "conventional_cell_ang": [[5.444, 0.0, 0.0], [0.0, 5.444, 0.0], [0.0, 0.0, 5.444]], "supercell_ang": [[0.0, -16.332, 0.0], [-16.332, 0.0, 0.0], [0.0, 0.0, -16.332]], "lowest_form": ["As 0.00 0.00 0.00", "Si 2.21 -0.71 0.71", "Si 0.70 -2.21 -0.72", "Si 0.70 0.72 2.22", "Si -0.72 -0.71 -2.22", "Si -2.22 0.72 -0.72", "Si -0.72 2.22 0.72", "Si 2.01 2.02 -2.02", "Si -2.02 -2.01 2.02", "Si -0.70 -3.46 0.69", "Si 0.68 0.69 -3.46", "Si 3.46 0.70 -0.69", "Si 0.68 3.46 -0.69", "Si -0.70 -0.69 3.46", "Si -3.46 -0.69 0.69"], "highest_saddle": ["As 0.00 0.00 0.00", "Si 0.07 1.74 1.52", "Si -2.08 -0.70 -0.75", "Si 0.93 -0.56 2.23", "Si 1.06 2.49 -0.56", "Si -0.54 -1.92 -2.06", "Si 2.29 -1.84 0.76", "Si 2.24 0.95 -1.93", "Si 0.86 -3.17 -0.59", "Si 0.85 -0.43 -3.28", "Si 3.61 -0.41 -0.56", "Si -3.30 -1.86 0.84", "Si -3.24 0.95 -1.94", "Si -1.96 2.44 2.34", "Si -0.56 -1.80 3.55", "Si -0.50 3.68 -1.89", "Si 2.19 1.05 3.48", "Si -1.87 -3.18 2.16", "Si -1.83 2.29 -3.26"]}, "notes_on_the_results": {"doubts": ["In r²SCAN a form with the displaced host atom further from the guest, or the host further rearranged, lies up to 0.1 eV below the lowest compact form. It isn't the zero here, so the barrier may be too low by that much, or the defect may break up before it travels."]}, "warnings_in_any_run_including_those_set_aside": {"cutoff_below_recommended": "The cutoff of 420 eV is below the recommended 500 eV.", "neb_end_point": "The last end point is at least 0.009 eV higher than another geometry on the same side of the energy maximum, so the barrier from this end point is underestimated.", "lost_moment": "An atom or the cell lost its initial magnetic moment.", "barrier_in_doubt": "The path is highest at an end point, so it has no barrier, to the accuracy of force_tolerance."}, "run_times": ["a first look at one charge, with several r²SCAN relaxations side by side, in our DFT code (65 atoms): 175 s on 16 vCPUs (AMD EPYC).", "a stretch of the search, which is many r²SCAN relaxations and elastic bands, in our DFT code, 4 runs (65 to 217 atoms): 1,191 to 6,250 s each on 16 vCPUs (AMD EPYC).", "r²SCAN single point, in our DFT code, 2 runs (65 atoms): 31 to 34 s each on 16 vCPUs (AMD EPYC).", "r²SCAN single point, at the higher cutoff and on the finer mesh, in our DFT code, 6 runs (217 atoms): 137 to 177 s each on 16 vCPUs (AMD EPYC).", "relaxations in r²SCAN and then in HSE06, in our DFT code, 3 runs (65 atoms): 98 to 126 s each on 16 vCPUs (AMD EPYC).", "elastic bands in r²SCAN and then in HSE06, with their ends' relaxations, in our DFT code, 3 runs (65 atoms): 464 to 615 s each on 16 vCPUs (AMD EPYC).", "HSE06 single point, in our DFT code (65 atoms): 89 s on 16 vCPUs (AMD EPYC).", "r²SCAN single points that test a closed shell against spin-polarised states, in our DFT code (217 atoms): 349 s on 16 vCPUs (AMD EPYC).", "r²SCAN and HSE06 single points that test a closed shell against spin-polarised states, in our DFT code, 2 runs (65 atoms): 548 to 575 s each on 16 vCPUs (AMD EPYC)."]}